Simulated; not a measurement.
{"formula": "BaBiO2F", "space_group": "P2_1/m", "property": "elastic stiffness", "method": {"name": "r²SCAN, from the stresses under strains of about 1% with the atoms relaxed, at 0 K", "program": "dft", "known_error": "In our tests of r²SCAN on semiconductors and insulators without moments, the bulk modulus was typically 6% from the measured one (167 crystals), and the shear modulus 4%, mostly too high (57)."}, "notes": ["The constants are the independent ones, in Voigt's notation, with x along a and y in the plane of a and b.", "The first three moduli are a polycrystal's, as Hill's means of Reuss's and Voigt's bounds, and they give the sound speeds and the Debye temperature. The hydrostatic bulk modulus is a single crystal's, in the limit of zero pressure. The minimum conductivity is Cahill's estimate of what vibrations alone would carry in the same solid fully disordered, at high temperature, and isn't the crystal's.", "An elastically stable crystal can still have unstable vibrations.", "The values leave out spin–orbit coupling."], "caution": "The crystal's structure or ground state is in some doubt; see the notes after the results.", "structure": {"cell": {"a": 6.986, "b": 4.308, "c": 8.205, "beta": 118.02}, "sites": [["Ba", "2e", 0.2239, 0.25, 0.4665], ["Bi", "2e", 0.1826, 0.25, 0.9622], ["O", "2e", 0.0254, 0.25, 0.6796], ["O", "2e", 0.9367, 0.25, 0.0522], ["F", "2e", 0.529, 0.25, 0.3683]], "relaxed_in": "r²SCAN", "starting_structure": "a calculated one from the Open Quantum Materials Database"}, "values": {"bulk_modulus_GPa": 34.2, "shear_modulus_GPa": 15.6, "young_modulus_GPa": 40.6, "poisson_ratio": 0.3, "elastically_stable": true, "elastic_constants_GPa": {"C11": 40.9, "C12": 26.1, "C13": 24.1, "C22": 96.5, "C23": 25.4, "C33": 61.8, "C44": 21.0, "C55": 10.0, "C66": 16.4, "C15": -4.9, "C25": -4.2, "C35": -12.1, "C46": -3.0}, "density_g_per_cm3": 6.05, "hydrostatic_bulk_modulus_GPa": 29.4, "bulk_modulus_bounds_GPa": [29.4, 38.9], "shear_modulus_bounds_GPa": [13.5, 17.7], "universal_anisotropy_index": 1.9, "bulk_over_shear_modulus": 2.19, "young_moduli_along_x_y_z_GPa": [28.4, 77.6, 37.6], "linear_compressibilities_along_x_y_z_per_TPa": [17.8, 3.26, 12.9], "longitudinal_sound_speed_km_per_s": 3.01, "transverse_sound_speed_km_per_s": 1.61, "mean_sound_speed_km_per_s": 1.79, "debye_temperature_K": 191, "minimum_lattice_thermal_conductivity_W_per_m_K": 0.44}, "ground_state": {"method": "r²SCAN", "program": "dft", "energy_above_hull_meV_per_atom": 50, "magnetic_order": "none"}, "notes_on_the_results": {"notes": ["The remaining notes are on the crystal's structure and ground state.", "The crystal's relaxation moved far from the starting structure.", "Without spin–orbit coupling, a wide gap in r²SCAN of an oxide of Bi is typically within about 10% of the measured edge of absorption."]}, "run_times": {"this_property": ["r²SCAN relaxation in a fixed cell for the elastic constants, 9 runs (10 atoms, 96 k-points): from 7 s to 22 s (both of those: 5 steps) on 16 vCPUs, summing to 1.9 min."]}}